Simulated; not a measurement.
{"material": "amorphous Zn₇₉Si₂₁ oxide", "nominal_atomic_percent": {"O": 54.75, "Si": 9.5, "Zn": 35.75}, "how_its_cells_were_made": "The learned potential PET-MAD-S 1.6 cooled 6 melts of about 100 atoms (starting temperature 3500 to 4100 K) at 77 to 90 K/ps, with its pressure corrected to DFT's, to 45% of their starting temperature, and then to 300 K in a few ps. VASP, in r²SCAN+rVV10 without spin, then relaxed each glass's atoms and volume at 0 K. Springs kept the hot anions from pairing. So fast a quench leaves more disorder than a real glass has, and the composition may really crystallise or unmix.", "cell": "Number 6 of 6. One cell's values scatter about the glass's.", "atoms_in_the_cell": {"O": 56, "Si": 10, "Zn": 36}, "structure": {"method": "A learned potential's quench, last relaxed in r²SCAN+rVV10 by our DFT code.", "cubic_cell_side_angstrom": 10.753, "positions_angstrom": {"O": [[5.78, 2.18, 1.48], [7.01, 10.26, 5.17], [0.62, 5.7, 7.26], [2.01, 8.9, 9.79], [10.42, 2.95, 4.02], [6.23, 2.55, 4.99], [7.11, 3.37, 9.76], [8.69, 7.21, 1.84], [1.47, 6.89, 1.67], [4.93, 9.97, 0.22], [9.17, 1.45, 0.51], [2.99, 4.61, 7.22], [0.25, 0.08, 9.0], [1.15, 2.66, 10.39], [2.96, 7.15, 7.61], [4.4, 8.64, 5.28], [5.7, 8.04, 2.71], [0.06, 8.29, 8.15], [8.5, 6.69, 8.24], [9.15, 6.83, 5.7], [1.94, 5.58, 9.54], [2.79, 0.62, 10.25], [9.96, 5.71, 10.58], [1.45, 1.0, 4.87], [5.68, 2.99, 7.45], [0.13, 0.74, 2.67], [9.65, 3.43, 8.65], [9.15, 9.08, 4.0], [2.14, 5.03, 4.7], [7.76, 4.78, 6.56], [5.31, 5.84, 9.07], [4.73, 5.4, 5.38], [6.73, 7.75, 10.41], [1.18, 7.83, 4.98], [6.92, 5.93, 3.88], [8.91, 3.92, 1.88], [4.24, 7.17, 0.36], [3.98, 4.86, 2.37], [6.59, 7.25, 6.52], [6.29, 5.47, 0.77], [2.91, 1.87, 1.99], [0.81, 4.02, 1.94], [3.72, 2.97, 5.45], [10.21, 5.52, 3.64], [7.51, 10.29, 1.99], [9.11, 9.56, 6.61], [3.79, 3.09, 10.08], [9.44, 0.76, 4.93], [2.54, 9.55, 2.26], [5.1, 9.17, 8.19], [10.5, 9.34, 0.82], [4.7, 0.28, 3.24], [4.49, 0.79, 6.39], [2.08, 9.89, 7.3], [8.07, 10.05, 9.3], [2.08, 2.08, 8.09]], "Si": [[5.63, 6.55, 10.49], [10.75, 1.36, 4.18], [5.06, 2.28, 6.15], [8.63, 10.09, 5.19], [7.96, 6.39, 6.74], [1.06, 9.49, 8.52], [10.18, 4.11, 2.87], [2.55, 2.13, 9.65], [2.12, 5.79, 7.92], [3.38, 4.56, 5.63]], "Zn": [[5.54, 7.18, 4.79], [5.68, 1.92, 3.35], [2.8, 0.51, 3.47], [8.23, 5.52, 0.94], [6.34, 9.55, 9.69], [4.25, 8.73, 1.62], [1.56, 10.05, 0.64], [6.14, 9.8, 3.5], [0.11, 2.0, 8.59], [7.7, 3.49, 7.96], [4.98, 7.21, 7.69], [6.52, 4.49, 5.08], [8.67, 6.9, 3.77], [9.97, 5.47, 8.61], [2.72, 8.39, 6.09], [9.53, 10.59, 10.32], [4.14, 3.38, 1.27], [0.41, 5.79, 5.32], [1.56, 8.16, 3.17], [5.48, 9.85, 6.39], [8.81, 8.61, 8.36], [10.48, 8.27, 6.15], [2.4, 7.1, 10.65], [1.05, 2.04, 1.52], [5.32, 3.86, 9.17], [7.38, 1.27, 1.06], [8.83, 3.17, 10.54], [0.76, 4.57, 10.75], [9.46, 10.08, 2.33], [10.39, 7.36, 0.92], [7.25, 8.43, 1.41], [2.19, 5.28, 2.74], [4.34, 0.75, 1.17], [3.73, 9.87, 9.32], [5.55, 5.89, 2.53], [2.5, 0.96, 6.56]]}}, "density": {"method": "The volume that VASP's r²SCAN+rVV10 gave after the learned potential's quench.", "known_error": "It was 4% from the measured density (root mean square) in 45 oxide glasses and dense films.", "g_per_cm3": 4.71}, "thermal_conductivity": {"method": "Calculated by the harmonic theory of Allen and Feldman, in r²SCAN+rVV10 without spin, by our plane-wave PAW DFT code. That relaxed the cell's atoms again at its volume, to 0.003 eV/Å, and found its force constants by perturbation theory, at 500 eV and Γ. They were interpolated to 4×4×4 wavevectors, with the long-ranged forces of the Born charges. A mode's diffusivity sums its couplings to the others by the heat flux, and we gave that sum's delta function a Gaussian's standard deviation of 1.1 meV, which is four spacings of the lower half of the modes. The modes have Bose–Einstein statistics, and the structure is frozen at every temperature. Anharmonicity, the long free paths of sound waves, any electrons' heat and a film's interfaces are left out.", "known_error": "It usually reads low, and it failed its check on films. For about 55 bulk oxide glasses at room temperature, it gave a median 0.8 of the measured value, and 0.65 to 1.1 for eight in ten. About a quarter of those were measured as diffusivities, which we multiplied by our own heat capacities. For 19 oxide and nitride films the median was 0.8 too, but that range was 0.5 to 1.6, and it predicted the changes between one laboratory's films no better than assuming none. In–Zn and In–Ga–Zn oxides read 0.45 to 0.75, and no oxide of Hf or Zr could be checked. Other temperatures are nearly unchecked, and the cold values can be much lower still, as Si₃N₄'s was at 100 K.", "at_300_k_w_per_m_k": 0.666, "along_x_y_and_z_at_300_k_w_per_m_k": [0.698, 0.633, 0.667], "by_temperature_w_per_m_k": {"100 K": 0.416, "150 K": 0.521, "200 K": 0.588, "250 K": 0.634, "300 K": 0.666, "400 K": 0.707, "500 K": 0.731, "600 K": 0.745}}, "dielectric_response": {"method": "Perturbation theory in r²SCAN+rVV10 by our DFT code, on a shifted 2×2×2 mesh, with the ions' part from the harmonic modes at Γ. One soft mode can dominate that part in a cell.", "known_error": "These weren't themselves checked against measurements. In 356 oxide cells both constants were a median 2% above those of a method in VASP, whose static constant erred by about 25% against measured oxides. That one was 1.6 to 1.8 times too high for five of nine films with much La or Zr, and only 0.4 to 0.6 of the four highest measured constants, those of Nb₂O₅, SrTa₂O₆, LaLuO₃ and a bismuth borate.", "electronic_dielectric_constant": 3.48, "static_dielectric_constant": 10.1, "mean_born_charges_e": {"O": -1.89, "Si": 3.19, "Zn": 2.06}}, "run_times": ["r²SCAN+rVV10 relaxation, perturbation theory with a field and Allen–Feldman sums in our DFT code (102 atoms): 608 s on 16 vCPUs (AMD EPYC)."]}